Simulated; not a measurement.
{"formula": "NbNi3Au2", "space_group": "Cmmm", "property": "electric field gradients and quadrupole couplings", "method": {"name": "r²SCAN", "program": "our DFT code", "known_error": "These runs use's own PAW data, which differ from the ground state's."}, "notes": ["The gradients are for atoms at rest. Vzz is the tensor's principal value of largest size. A coupling is the size of eQVzz/h, for the isotope's tabulated quadrupole moment Q (Stone, IAEA, INDC(NDS)-0833, 2021). A site's number counts its element's sites in the structure's order.", "Spin–orbit coupling is left out, which can move the gradients at and beside Au. In our tests it moved some heavy elements' by next to nothing, and Bi's in Bi₂Se₃ by over half."], "caution": "Some of these results are doubtful; see the notes after them.", "values": {"sites": {"Nb": {"Vzz_1e21_V_per_m2": 2.15, "asymmetry": 0.34, "isotope": "93Nb", "quadrupole_coupling_size_MHz": 16.6, "highest_NQR_line_MHz": 2.75}, "Ni1": {"Vzz_1e21_V_per_m2": -4.96, "asymmetry": 0.28, "isotope": "61Ni", "quadrupole_coupling_size_MHz": 19.4, "highest_NQR_line_MHz": 9.85}, "Ni2": {"Vzz_1e21_V_per_m2": -2.12, "asymmetry": 0.87, "isotope": "61Ni", "quadrupole_coupling_size_MHz": 8.29, "highest_NQR_line_MHz": 4.64}, "Au": {"Vzz_1e21_V_per_m2": -3.22, "asymmetry": 0.1, "Vzz_axis": "along b", "isotope": "197Au", "quadrupole_coupling_size_MHz": 42.7, "highest_NQR_line_MHz": 21.4}}}, "structure": {"cell": {"a": 3.931, "b": 11.95, "c": 3.547}, "sites": [["Nb", "2a", 0, 0, 0], ["Ni", "2c", 0.5, 0, 0.5], ["Ni", "4j", 0, 0.1547, 0.5], ["Au", "4i", 0, 0.3349, 0]], "relaxed_in": "r²SCAN", "starting_structure": "a calculated one from the Alexandria database"}, "ground_state": {"method": "r²SCAN", "program": "our DFT code", "energy_above_hull_meV_per_atom": 94, "magnetic_order": "none"}, "notes_on_the_results": {"notes": ["By Löwdin's projections in our DFT code, Au's d orbitals hold 9.62 electrons, and dxy + dx²−y² − (dxz + dyz)/2 − dz² is +0.01, with z along the axis of Vzz. These counts move charge from anions to cations, so they compare only between sites with like neighbours, and to about 0.03 electron. A positive imbalance makes Vzz more positive, but uneven p orbitals, which aren't counted, often outweigh it.", "The gradient at Au is less sure than the known error says. Those of linear gold(I) were 11 to 38% too small, and those of square-planar gold(III) up to 1.9 mm/s off, most of all where the measured one is near zero.", "The gradient at Ni1 and Ni2 is less sure than the known error says. In our repeats of gradients over 0.3 × 10²¹ V/m² that passed our other checks, our DFT code's and VASP's sizes differed by over a quarter at 17 of 48 sites of Ni, against 4% of the sites of most other elements.", "At Nb, Ni1 and Ni2, a coarser mesh of k-points may change the gradient by up to a quarter, or by 0.04 × 10²¹ V/m² where it is small.", "Where the asymmetry is near 1, Vzz's sign and axis say little."]}, "run_times": {"this_property": ["Our DFT code, r²SCAN single point with electric field gradients (6 atoms, 4,800 k-points): 44 s on 4 vCPUs (Intel Xeon).", "Our DFT code, r²SCAN single point with electric field gradients on a coarser k-mesh as a check (6 atoms, 2,304 k-points): 23 s on 4 vCPUs (Intel Xeon).", "Our DFT code, r²SCAN single point (6 atoms, 1,080 k-points): 43 s on 4 vCPUs (Intel Xeon).", "Together these used 7.3 vCPU-minutes."]}}